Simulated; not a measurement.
{"formula": "Ag3SnTe4", "space_group": "I-42m", "property": "Mössbauer parameters", "of": {"nucleus": "119Sn"}, "method": {"name": "r²SCAN+rVV10", "program": "dft", "known_error": "In our tests its isomer shifts missed 27 measured ones by 0.12 mm/s on average, and its splittings were typically a quarter off, and too large for tin(II)."}, "notes": ["The parameters are for atoms at rest. Velocities are for the γ ray of 23.87 keV. The splitting has the sign of eQVzz, for the excited level's tabulated quadrupole moment Q of −132 mb (Stone, IAEA, INDC(NDS)-0833, 2021).", "The isomer shift is against CaSnO₃ or SnO₂, from the density at the nucleus by a straight line that is fitted to the measured shifts of 27 sites. How well it ranks similar crystals hasn't been tested.", "Spin–orbit coupling is left out, which can move the gradients at and beside Sn and Te. In our tests it moved some heavy elements' by next to nothing, and Bi's in Bi₂Se₃ by over half."], "structure": {"cell": {"a": 6.314, "c": 12.888}, "sites": [["Ag", "2a", 0, 0, 0], ["Ag", "4d", 0, 0.5, 0.25], ["Sn", "2b", 0, 0, 0.5], ["Te", "8i", 0.2475, 0.2475, 0.1268]], "relaxed_in": "r²SCAN+rVV10", "starting_structure": "a calculated one from the Alexandria database"}, "values": {"sites": {"Sn": {"isomer_shift_mm_per_s": 1.99, "quadrupole_splitting_mm_per_s": 0.02, "Vzz_1e21_V_per_m2": -0.22, "asymmetry": 0, "Vzz_axis": "along c"}}}, "ground_state": {"method": "r²SCAN+rVV10", "program": "dft", "energy_above_hull_meV_per_atom": 45, "magnetic_order": "none"}, "notes_on_the_results": {"notes": ["By Löwdin's projections, Sn's valence shell holds 1.41 s and 2.23 p electrons, of which the p orbital along the axis of Vzz holds 0.75 electrons, and the two across it 0.74 each on average. These counts move charge from anions to cations, so they compare only between sites with like neighbours, and to about 0.03 electron. In our tests an imbalance of under 0.2 electron followed the gradient poorly. In a few test crystals an s electron was worth about +3.6 mm/s of shift, and a p electron −0.4."]}, "run_times": {"this_property": ["r²SCAN+rVV10 single point with electric field gradients, 2 runs (8 atoms): 16 s (800 k-points) and 24 s (1,600 k-points) on 16 vCPUs (AMD EPYC).", "r²SCAN+rVV10 single point (8 atoms, 392 k-points): 47 s on 4 vCPUs (AMD EPYC).", "Together these used 14 vCPU-minutes."]}}